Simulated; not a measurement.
{"what": "One Ar atom of 25 eV hits bare GaN(10-10), along the normal, as an ion from a plasma would", "aimed_at": "a point 0.1 Å from the highest Ga atom", "series": "Other records change one of the energy, the projectile, the angle, the aim and the surface.", "method": "Born–Oppenheimer dynamics on r²SCAN forces from plane-wave PAW DFT in VASP, at a cutoff of 400 eV, with the PAW files Ga_d_GW, N_GW_new and Ar_GW, the Γ point, Gaussian smearing of 0.08 eV and no dipole correction. Our script moved the atoms by velocity Verlet, with a varying time step. The slab was relaxed in r²SCAN, to forces of 0.03 eV/Å, and starts at rest, with no thermal or zero-point motion. The Ar arrives as a neutral atom with 25 eV far from the surface, and stands for an ion that has been neutralised on its way in. The atoms at the slab's back are on weak springs, with friction and a mass of at least 16 daltons, so that they take up the shock as a deep solid would. Atoms over 5.6 Å to the side of the first contact have a weaker friction, which takes up what would have spread sideways, unless the projectile has touched them or they're off their sites. Spin-polarised states are tried as atoms come loose. They're also tried every 70 steps while a bond is broken. From 104 fs on, up to 32 more trials come every four steps while a recoil of B, C, N, O, S, Se, Mo or W that has been torn from its bonds has no moment, or has come back with a high spin (when a lower one is tried), and up to 20 of them every ten steps while a bond is broken and there's no spin. A torn recoil counts as loose. If a trial's state is lower, and the atom or group that gains the moment is loose, that gets the difference back as motion, having been pulled back by too high a state. Otherwise the difference is lost. Whatever comes clear of the slab is taken out of the cell, and its energy is corrected for the rest of its way by calculating it and the slab apart. The run ends 60 fs after the last atom had 1 eV or was on its way out, or at a limit of time or steps. It goes on for up to 510 fs after the hardest collision while a halogen, or a projectile heavier than He, is driven in and most of the energy is potential, since it may then rebound. This one first stopped at 149 fs, and was continued in case a displaced atom had been slow only at its turning point. If a bond has changed, an atom other than H is over 2 Å from its place, or the slab has gained or lost an atom, it's then relaxed with its back held, which is a sudden quench.", "surface": "The slab was cut from the bulk crystal, with 4 bilayers and a bare, relaxed back. The lowest 2 are held. For this impact it was repeated sideways, to 2 times the area and thickened by 2.8 Å of its crystal. The cell is Ga₁₂₀N₁₂₀, over 197 Å², and 11.9 Å thick. Here only 48 atoms count as its back, and the rest are free.", "known_errors": "This is one trajectory, and no yield or mean. The first collision changes smoothly with the aim and the energy, but what leaves and what damage stays can change wholly with a shift of a few tenths of an Å, as a real surface's vibrations would bring. The surface is undamaged, where one under a plasma is soon disordered. The electrons stay in their ground state, so an ion's neutralisation energy and any heating of the electrons are left out. The usual cells' sizes and frictions were tested with the learned potential NEP89 and a ZBL repulsion, on 780 impacts of Ar at 25 to 75 eV on 13 surfaces, against cells of about 800 to 1,500 atoms, which for the amorphous ones were wider but no deeper. The projectile's fate was the same in 97%, and the energy that it kept differed by a mean 0.4% of the impact's. Where either cell lost an atom off its top, both lost as many in about 70%. The counts of broken bonds differed by 28% of their mean. This sort of impact hasn't been checked against measurements.", "depths": "Depths count down from the host's top, which is the highest atom of its own elements in the slab at rest, outside any loose molecule, and are negative above that. Bonds are judged by distance.", "first_atoms_near_the_line_of_flight_in_r²SCAN": [{"atom": "Ga", "depth_Å": 0.27, "off_the_line_by_Å": 0.1, "bonded_to": "3 N", "its_shortest_bond_Å": 1.81, "Bader_charge_e": 1.49}, {"atom": "N", "depth_Å": 0.0, "off_the_line_by_Å": 1.81, "bonded_to": "3 Ga", "its_shortest_bond_Å": 1.81, "Bader_charge_e": -1.52}, {"atom": "N", "depth_Å": 0.91, "off_the_line_by_Å": 1.69, "bonded_to": "4 Ga", "its_shortest_bond_Å": 1.9, "Bader_charge_e": -1.56}, {"atom": "N", "depth_Å": 0.91, "off_the_line_by_Å": 1.87, "bonded_to": "4 Ga", "its_shortest_bond_Å": 1.9, "Bader_charge_e": -1.56}], "outcome_in_r²SCAN": "The Ar is reflected, and keeps 4.30 eV (17.2% of its energy). Nothing else leaves within 538 fs. No bond is left broken or new.", "the_trajectory_in_r²SCAN": {"fs": 538, "steps": 211, "the_projectile's_greatest_depth_Å": -1.02, "its_closest_approaches_Å": {"Ga": 1.44, "N": 2.24}, "falls_to_a_lower_electronic_state": ["0.18 eV at 271 fs"], "what_came_clear": [{"what": "Ar", "through": "the top", "clear_after_fs": 84, "kinetic_energy_far_away_eV": 4.3, "degrees_from_the_normal": 26, "turned_by_degrees": 154, "cost_of_the_rest_of_its_way_when_taken_out_eV": 0.03}], "greatest_kinetic_energy_of_one_of_the_slab's_atoms_eV": {"Ga": {"in_the_trajectory": 17.26, "from_a_head-on_collision_of_two_free_atoms": 23.16}, "N": {"in_the_trajectory": 1.12, "from_a_head-on_collision_of_two_free_atoms": 19.22}}, "where_the_energy_is_at_the_end_eV": {"the_motion_of_all_that_left": 4.3, "the_motion_of_all_that_stayed": 5.49, "potential_energy": 9.32, "taken_up_by_friction": 6.1, "lost_in_changes_of_electronic_state": 0.18, "lost_by_the_total's_error": -0.4}, "some_steps": {"columns": ["fs", "the projectile's depth, Å", "its kinetic energy, eV", "its nearest atom, Å", "the slab's kinetic energy, eV", "the potential energy, eV"], "rows": [[1.2, -3.62, 25.03, "Ga 3.89", 0.0, -0.03], [7.1, -2.97, 25.06, "Ga 3.24", 0.0, -0.03], [13.0, -2.32, 24.86, "Ga 2.59", 0.0, 0.19], [18.9, -1.68, 22.7, "Ga 1.95", 0.04, 2.3], [26.4, -1.07, 3.23, "Ga 1.44", 4.87, 17.11], [29.1, -1.02, 0.38, "Ga 1.52", 11.69, 12.97], [46.2, -1.58, 4.18, "N 3.02", 14.04, 6.93], [61.9, -2.22, 4.34, "N 3.57", 10.66, 10.15], [75.9, -2.8, 4.34, "N 3.87", 8.57, 12.27], [117.9, null, null, null, 5.24, 15.6], [538.0, null, null, null, 5.5, 9.32]]}}, "the_hardest_collision": {"about": "The step with the greatest force on the projectile, before anything had left. Its potential energy counts from the slab at rest and the projectile far away, and is a single point in each method on r²SCAN's structures.", "fs": 26.4, "depth_Å": -1.07, "nearest_atom": "Ga", "distance_Å": 1.44, "r²SCAN_force_eV_per_Å": 67.5, "the_projectile's_kinetic_energy_eV": 3.23, "potential_energy_eV": {"r²SCAN": 17.11, "r²SCAN+rVV10": 16.91, "PBEsol": 16.47, "RPBE": 17.77}, "the_methods'_spread": "1.30 eV, which is 5% of the impact's energy"}, "starting_structure": {"about": "36 atoms at and beneath the first contact, relaxed in r²SCAN. All places are in Cartesian Å, with x and y from the aim, and z from the host's top. The line of flight crosses x = y = 0 at z = -0.27.", "cell": [[10.845, 0.0, 0.0], [0.97, 18.19, 0.0], [0.0, 0.0, 25.9]], "r²SCAN_gap_on_these_k-points_eV": 1.95, "atoms": ["N -0.96 1.53 0.00", "N 1.51 -3.02 0.00", "N 1.83 3.04 0.00", "N -3.75 0.01 0.00", "N 4.30 -1.50 0.00", "N -1.29 -4.53 0.00", "Ga -0.09 -0.03 -0.27", "Ga 2.71 1.47 -0.27", "Ga -2.88 -1.56 -0.27", "Ga 2.38 -4.59 -0.27", "Ga -2.56 4.51 -0.27", "Ga 0.15 2.83 -0.81", "Ga -0.18 -3.24 -0.81", "Ga -2.65 1.31 -0.82", "Ga 2.61 -1.72 -0.82", "Ga 2.93 4.34 -0.82", "N -1.09 -1.52 -0.91", "N -0.77 4.54 -0.91", "N 4.49 1.51 -0.91", "N 1.69 0.00 -0.91", "N -3.57 3.03 -0.91", "N -3.89 -3.03 -0.91", "N 0.42 2.28 -2.76", "N 0.10 -3.78 -2.76", "N -2.37 0.77 -2.76", "N 2.89 -2.27 -2.76", "Ga 1.36 0.58 -2.81", "Ga -1.43 -0.93 -2.81", "Ga 4.15 2.10 -2.81", "Ga -1.26 2.06 -3.67", "Ga 1.20 -2.48 -3.67", "Ga 1.53 3.58 -3.67", "Ga -4.06 0.55 -3.67", "N 0.28 -0.76 -3.69", "N 3.07 0.76 -3.69", "N -2.52 -2.27 -3.69"]}, "run_times": ["r²SCAN relaxation in VASP (240 atoms): 4,688 s on 32 vCPUs (Intel Xeon).", "single points of a free atom or molecule in VASP, in several spin states (r²SCAN) (1 atoms): 32 s on 16 vCPUs (AMD EPYC).", "a leg of a r²SCAN trajectory in VASP, 16 runs (241 atoms): 4,403 to 10,116 s each on 32 vCPUs (AMD EPYC, Intel Xeon).", "r²SCAN relaxation in VASP, after an impact, 2 runs (240 atoms): 6,262 to 14,133 s each on 32 vCPUs (AMD EPYC, Intel Xeon).", "single points in VASP (r²SCAN, r²SCAN+rVV10, PBEsol, RPBE), 2 runs (240 to 241 atoms): 1,004 to 2,270 s each on 32 vCPUs (AMD EPYC).", "single points of a free atom or molecule in VASP, in several spin states (r²SCAN, r²SCAN+rVV10, PBEsol, RPBE) (1 atoms): 54 s on 16 vCPUs (AMD EPYC).", "r²SCAN single point in VASP, with Bader's charges by critic2 (240 atoms): 764 s on 32 vCPUs (Intel Xeon)."]}